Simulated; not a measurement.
{"property": "core-level binding energies and their shifts (XPS)", "surface": "bare C54-TiSi₂(001)", "species": "WCl6 (tungsten hexachloride), after a reaction on the surface. It is split into Cl3W (bonded to the surface's Si and Ti) and 3 × Cl (bonded to the surface's Ti). Within the adsorbate 3 W–Cl bonds opened.", "structure_from": "r²SCAN+rVV10 in our DFT code relaxed it, after a search with a learned potential. That search was for the whole adsorbate and met this product on the way, so other products may lie lower, and the barrier to it wasn't calculated. In that functional it lies at -8.89 eV from the clean slab and the free adsorbate.", "series": ["Core levels of the products of the adsorption of compounds of W on bare C54-TiSi₂(001), changing the ligands", "Core levels of the products of the adsorption of WCl6 on bare silicides and aluminides, changing the compound"], "slab": "The slab was cut from the bulk crystal, with 4 atomic layers. The lowest 2 are held at the bulk's places. Here its cell has 32 Ti, 64 Si, W and 6 Cl in all, on 1.57 nm², which makes 0.64 of the added species per nm². This four-layer slab takes a slight (2×1) distortion, which is calculated and not a measured one. The clean face is metastable, as a rearranged form of a slab of 96 atoms lies about 1.1 eV lower in r²SCAN+rVV10.", "definition": "A binding energy is the energy that takes one electron out of that atom's core shell, with the other electrons relaxed and the nuclei held, as in the main line of an X-ray photoelectron spectrum (XPS). It counts from the Fermi level. For a shift from a gas, the clean face's work function is added. A shift is this line less the other, so that a positive one is a higher binding energy. Its initial-state part is the change in the depth of the shell's Kohn–Sham level without a hole, and its final-state part is the rest, which is negative where the hole is better screened. Satellites, multiplets and vibrations are left out.", "method": "Plane-wave PAW DFT in VASP 6.6.1, in r²SCAN, RPBE and PBEsol, all on that one structure, with a cutoff of 450 eV, real-space projectors, Gaussian smearing of 0.15 eV, a Γ-centred 3×3 mesh, and the Coulomb kernel cut off across the vacuum. The PAW files are Ti_sv, Si_GW, W_sv_GW and Cl_GW. Each energy is the difference of two self-consistent total energies, with and without the hole (ΔSCF). The hole is spherical and has no spin, and the rest of the core is frozen. The runs have no spin. The electron goes to the Fermi level. Our own classical correction, for a charge and its mirror image with the calculated dipole, takes out the repulsion of the hole's periodic images. Charges are Bader's, from critic2, and count the hole's own. They're only a rough guide to a shift, since a hole makes its atom's basin swell, and the border between two atoms of one element moves easily. So a species' gain of Bader electrons overstates what the hole draws from the slab, most of all where its atom is bonded to the surface. A bond here is a distance within about 0.4 Å of the sum of two covalent radii.", "scale": "The calculation gives only differences, so each functional is made to match one measured line of each element, which no shift depends on: W 4f7/2 at 31.4 eV from the Fermi level in tungsten (as given by the X-Ray Data Booklet); Cl 2p3/2 at 207.39 eV in HCl gas (as given by Beach, 1985); Ti 2p3/2 at 453.8 eV from the Fermi level in titanium (as given by the X-Ray Data Booklet); Si 2p3/2 at 107.1 eV in SiH4 gas (our estimate from the 107.3 eV that Ozaki et al., 2016 give for Si 2p, which we take for the doublet's centre).", "known_errors": "Our lab check was on faces of metals, clean and with atoms or small molecules. r²SCAN missed 19 measured shifts of the substrate's own top atoms by 0.07 eV on average, or 20% of their mean size (RPBE by 0.06 eV and PBEsol by 0.06 eV), and by 0.1 at most, and had the right sign in 15 of the 15 of 0.2 eV or more. It missed 34 binding energies by 0.20 eV on average, or 0.05% (RPBE by 0.26 eV and PBEsol by 0.27 eV), and by 0.7 at most. In a change of those from one species or surface to another it missed by 0.29 eV, or 23% of the changes' mean size. That met our own marks. It had no case like this one, with such a species on this sort of substrate, so these values' errors may be larger. A transition metal's own line in a compound is less sure: r²SCAN missed 6 measured shifts of Ti, Cr, Fe and Co between gases by 0.45 eV on average, or 18% (HSE06 by 0.30 eV). The scale of W and Ti is set in a metallic crystal, and carries over to other materials less well. On such scales r²SCAN's binding energies of gases were off from measurements by -0.1 to +0.1 eV for Sn, -1.2 to -0.3 eV for Ti, -1.1 to -0.3 eV for Cr, +0.3 to +0.4 eV for Fe and +0.2 to +0.9 eV for Co (at most 0.3%), and no other element was tested. A distance between such a line and another element's has that error too, and shifts between like compounds should be surer. On the molecules by which we chose the PAW files, r²SCAN's shifts differed on average from those of all-electron PySCF, whose whole core relaxes, by 0.07 eV for W (1%; 4 molecules; 0.03 eV in the final-state part alone), 0.09 eV for Cl (3%; 7 molecules; 0.03 eV in the final-state part alone), 0.09 eV for Ti (3%; 3 molecules; 0.10 eV in the final-state part alone) and 0.18 eV for Si (7%; 6 molecules; 0.11 eV in the final-state part alone). In tests on Al, Cu or Ru, a line moved by 0.02 eV on average and 0.07 at most with the holes twice as far apart, at the same coverage (6 holes, in PBEsol); by 0.01 eV on average and 0.02 at most with a finer k-mesh (6 holes, in PBEsol); by 0.04 eV on average and 0.14 at most with a cutoff of 600 eV and exact projectors (6 holes, in r²SCAN). At the top of a tall species the holes' distance moved one by 0.11 eV. No thicker slab of a metal was tested. No shift of a surface species from a free molecule was checked against measurements, and such a one also has the error of the face's vacuum level. The lines are for this coverage, and include the field of the species in the other cells. In three PBEsol tests outside metals, a quarter of the coverage moved a line by 0.14 to 0.37 eV, or 14 to 27% of the species' change to the vacuum level. A line also depends on its structure: bonds 0.02 Å shorter moved one molecule's Hf 4f by 0.22 eV.", "substrate": {"about": "Its own lines are of a hole in a supercell of 108 atoms of the bulk crystal, at the slab's calculated lattice. The scales' crystals have lattices of their own, so even a pure metal's line can differ a little from the one that sets its scale.", "binding_energy_eV": {"Ti 2p3/2": {"r²SCAN": 453.35, "RPBE": 453.39, "PBEsol": 453.36}, "Si 2p3/2": {"r²SCAN": 98.97, "RPBE": 99.08, "PBEsol": 99.16}}, "clean_face's_work_function_eV": {"r²SCAN": 3.76, "RPBE": 3.66, "PBEsol": 3.84}, "work_function_with_the_species_in_r²SCAN_eV": 5.22}, "lines": [{"line": "W 4f7/2", "atom": "W1", "which_is": "W in Cl3W, bonded to 3 Cl, and to 2 Si and 2 Ti of the surface", "atoms_like_it_with_itself": 1, "bond_lengths_ang": {"Cl": [2.32, 2.39, 2.4], "surface Si": [2.35, 2.45], "surface Ti": [2.96, 3.05]}, "height_over_the_clean_face's_outermost_heavy_atom_ang": 1.9, "binding_energy_eV": {"r²SCAN": 31.45, "RPBE": 31.4, "PBEsol": 31.38}, "shifts": [{"from": "free WCl6's W bonded to 6 Cl", "eV": {"r²SCAN": -7.96, "RPBE": -7.59, "PBEsol": -7.39}, "initial-state_part_in_r²SCAN_eV": -4.99, "final-state_part_in_r²SCAN_eV": -2.97}], "in_r²SCAN": {"bader_charge_without_and_with_the_hole_e": [0.79, 0.26], "species'_gain_of_bader_electrons_with_the_hole": 1.41, "correction_for_the_hole's_images_already_included_eV": 0.0}}, {"line": "Cl 2p3/2", "atom": "Cl2", "which_is": "Cl, bonded to Ti of the surface", "atoms_like_it_with_itself": 3, "bond_lengths_ang": {"surface Ti": [2.25]}, "height_over_the_clean_face's_outermost_heavy_atom_ang": 2.4, "binding_energy_eV": {"r²SCAN": 197.86, "RPBE": 197.89, "PBEsol": 197.94}, "shifts": [{"from": "free WCl6's Cl bonded to W", "eV": {"r²SCAN": -4.07, "RPBE": -4.03, "PBEsol": -3.9}, "initial-state_part_in_r²SCAN_eV": -2.19, "final-state_part_in_r²SCAN_eV": -1.88}], "in_r²SCAN": {"bader_charge_without_and_with_the_hole_e": [-0.61, 0.0], "species'_gain_of_bader_electrons_with_the_hole": 0.51, "range_of_the_like_atoms'_initial-state_shifts_from_this_one_eV": [-0.03, 0.04], "correction_for_the_hole's_images_already_included_eV": -0.01}}, {"line": "Cl 2p3/2", "atom": "Cl3", "which_is": "Cl in Cl3W, bonded to W, and to Ti of the surface", "atoms_like_it_with_itself": 2, "bond_lengths_ang": {"W": [2.4], "surface Ti": [2.38]}, "height_over_the_clean_face's_outermost_heavy_atom_ang": 2.4, "binding_energy_eV": {"r²SCAN": 199.08, "RPBE": 199.09, "PBEsol": 199.13}, "shifts": [{"from": "free WCl6's Cl bonded to W", "eV": {"r²SCAN": -2.85, "RPBE": -2.83, "PBEsol": -2.71}, "initial-state_part_in_r²SCAN_eV": -0.9, "final-state_part_in_r²SCAN_eV": -1.95}], "in_r²SCAN": {"bader_charge_without_and_with_the_hole_e": [-0.6, -0.05], "species'_gain_of_bader_electrons_with_the_hole": 0.72, "correction_for_the_hole's_images_already_included_eV": -0.01}}, {"line": "Cl 2p3/2", "atom": "Cl4", "which_is": "Cl in Cl3W, bonded to W", "atoms_like_it_with_itself": 1, "bond_lengths_ang": {"W": [2.32]}, "height_over_the_clean_face's_outermost_heavy_atom_ang": 4.0, "doubt": "The hole draws much of an electron from the slab, although it lies over 4 Å above the surface. That state may be weak in a spectrum, whose main line would then lie higher.", "binding_energy_eV": {"r²SCAN": 197.75, "RPBE": 197.83, "PBEsol": 197.88}, "shifts": [{"from": "free WCl6's Cl bonded to W", "eV": {"r²SCAN": -4.18, "RPBE": -4.09, "PBEsol": -3.97}, "initial-state_part_in_r²SCAN_eV": -2.46, "final-state_part_in_r²SCAN_eV": -1.72}], "in_r²SCAN": {"bader_charge_without_and_with_the_hole_e": [-0.54, 0.03], "species'_gain_of_bader_electrons_with_the_hole": 0.91, "correction_for_the_hole's_images_already_included_eV": -0.05}}, {"line": "Ti 2p3/2", "atom": "Ti5", "which_is": "surface Ti bonded to 8 Si, and to Cl and W of the species", "atoms_like_it_with_itself": 2, "bond_lengths_ang": {"Si": "2.56 to 2.90", "species Cl": [2.38], "species W": [2.96]}, "height_over_the_clean_face's_outermost_heavy_atom_ang": 0.0, "binding_energy_eV": {"r²SCAN": 453.99, "RPBE": 453.97, "PBEsol": 453.95}, "shifts": [{"from": "the substrate's own line", "eV": {"r²SCAN": 0.63, "RPBE": 0.58, "PBEsol": 0.59}, "initial-state_part_in_r²SCAN_eV": 0.91, "final-state_part_in_r²SCAN_eV": -0.28}], "in_r²SCAN": {"bader_charge_without_and_with_the_hole_e": [1.35, 0.94], "range_of_the_like_atoms'_initial-state_shifts_from_this_one_eV": [0.0, 0.07], "correction_for_the_hole's_images_already_included_eV": 0.0}}, {"line": "Si 2p3/2", "atom": "Si6", "which_is": "surface Si bonded to 2 Si and 4 Ti, and to W of the species", "atoms_like_it_with_itself": 2, "bond_lengths_ang": {"Si": [2.56, 2.57], "Ti": [2.61, 2.7, 2.74, 2.79], "species W": [2.45]}, "height_over_the_clean_face's_outermost_heavy_atom_ang": 0.1, "binding_energy_eV": {"r²SCAN": 98.87, "RPBE": 98.97, "PBEsol": 99.07}, "shifts": [{"from": "the substrate's own line", "eV": {"r²SCAN": -0.1, "RPBE": -0.11, "PBEsol": -0.08}, "initial-state_part_in_r²SCAN_eV": -0.13, "final-state_part_in_r²SCAN_eV": 0.03}], "in_r²SCAN": {"bader_charge_without_and_with_the_hole_e": [-0.46, -1.02], "range_of_the_like_atoms'_initial-state_shifts_from_this_one_eV": [0.0, 0.07], "correction_for_the_hole's_images_already_included_eV": 0.0}}, {"line": "Ti 2p3/2", "atom": "Ti7", "which_is": "surface Ti bonded to 8 Si, and to Cl of the species", "atoms_like_it_with_itself": 3, "bond_lengths_ang": {"Si": "2.59 to 2.86", "species Cl": [2.25]}, "height_over_the_clean_face's_outermost_heavy_atom_ang": 0.1, "binding_energy_eV": {"r²SCAN": 454.25, "RPBE": 454.22, "PBEsol": 454.18}, "shifts": [{"from": "the substrate's own line", "eV": {"r²SCAN": 0.89, "RPBE": 0.82, "PBEsol": 0.82}, "initial-state_part_in_r²SCAN_eV": 1.12, "final-state_part_in_r²SCAN_eV": -0.23}], "in_r²SCAN": {"bader_charge_without_and_with_the_hole_e": [1.4, 1.0], "range_of_the_like_atoms'_initial-state_shifts_from_this_one_eV": [-0.01, 0.07], "correction_for_the_hole's_images_already_included_eV": 0.0}}], "agreement_of_the_functionals": {"shifts_whose_sign_they_agree_on": 6, "shifts_whose_sign_they_disagree_on": 0, "other_shifts_within_0.1_eV_of_zero_in_one_or_more": 1, "their_mean_span": "0.18 eV, or 6% of the shifts' mean size"}, "clean_face's_top_atoms'_binding_energies_in_r²SCAN_eV": ["Si bonded to 2 Si and 4 Ti, 0.1 Å deep: 99.04", "Ti bonded to 8 Si, 0.1 Å deep: 453.74", "Ti bonded to 10 Si, 2.2 Å deep: 453.35", "Ti bonded to 10 Si, 2.1 Å deep: 453.68", "Si bonded to 2 Si and 5 Ti, 2.2 Å deep: 99.11"], "structure": {"about": "In Å, with z along the outward normal. The atoms with lines are numbered, and the rest of the species and the slab's nearest atoms follow.", "cell_ang": [[12.547, 0.0, 0.0], [-1.763, 12.492, 0.0], [0.0, 0.0, 21.0]], "atoms": ["W1 0.00 0.00 0.00", "Cl2 -2.81 -3.42 0.45", "Cl3 1.53 -1.79 0.46", "Cl4 0.61 0.79 2.09", "Ti5 -1.79 1.38 -1.91", "Si6 -1.05 -1.21 -1.85", "Ti7 -2.78 -3.34 -1.80", "Cl -6.20 -0.14 0.42", "Cl -2.09 1.07 0.44", "Cl 2.95 3.16 0.42", "Ti 2.76 3.03 -1.81", "Ti -6.29 -0.16 -1.83", "Si 0.96 0.97 -1.91", "Ti 1.71 -1.66 -1.91", "Si -1.34 0.07 -4.06", "Si -3.59 -0.89 -2.07", "Si -2.28 2.73 -4.08", "Ti -0.47 -2.50 -4.05", "Si -2.24 -4.61 -4.06", "Si -3.18 -2.03 -4.12", "Si -4.45 -5.49 -2.06", "Si -1.84 -5.97 -1.96", "Si -0.09 3.61 -2.01", "Si -5.51 -2.68 -2.04", "Si -4.51 2.14 -2.05", "Si -2.70 4.05 -1.94", "Si 0.00 -3.98 -2.04", "Ti -4.05 0.62 -4.06", "Ti 0.42 2.21 -4.08", "Ti -4.98 -4.07 -4.11", "Si 1.29 -0.37 -4.07", "Si 4.41 5.23 -2.07", "Si -7.07 2.33 -2.05", "Si 1.83 5.55 -2.01"]}, "run_times": ["the ground state of a slab in VASP, in PBEsol and then RPBE and then r²SCAN (103 atoms): 3,199 s on 16 vCPUs (Intel Xeon).", "a core hole of a slab in VASP, in PBEsol and then RPBE and then r²SCAN, 7 runs (103 atoms): 2,777 to 4,710 s each on 16 vCPUs (AMD EPYC, Intel Xeon)."]}